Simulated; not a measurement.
{"series": "Loss of CO from Cr(CO)ₙ as a neutral molecule, in the gas", "what_changes": "the number of ligands, n", "about": "These values are gathered from the members' own records, and the series may have further members that aren't given here. A pair of members is compared in the methods that have both. The methods disagree on it if two put it in opposite orders, each by more than any stated margin, and it's otherwise too close to tell if one is within that margin. Signs are counted likewise. A percentage is null where the mean size is within the margin. Agreement between methods doesn't show that they're right.", "quantities": [{"quantity": "the reaction's enthalpy at 298 K, in kJ/mol", "methods_and_checks": ["Single points, in Gaussian bases, on PBE0-D3(BJ) structures, with shared vibrational and spin–orbit terms. CCSD(T) is in a triple-zeta basis, with MP2's correction to quadruple zeta. A member may never have been made. The check that follows covers only the members that are marked as within it. On 25 measured binding enthalpies of neutral ligands (mostly CO on transition metals, and amines and ethers on group 13), ωB97M-V is off by a mean of 13 kJ/mol (12%), and misses the marks that were set beforehand."], "members": [{"member": "Cr(CO)6", "note": "It's within the check.", "ωB97M-V": 162.0, "PBE0-D3(BJ)": 184.5, "r²SCAN-D4": 187.8, "ωB97M(2)": 188.8, "CCSD(T)": 177.6}, {"member": "Cr(CO)5", "note": "It's within the check.", "ωB97M-V": 151.0, "PBE0-D3(BJ)": 173.8, "r²SCAN-D4": 180.7, "ωB97M(2)": 170.2, "CCSD(T)": 162.0}, {"member": "Cr(CO)4", "note": "It's within the check. ωB97M-V's reaction energy is 63 kJ/mol below CCSD(T)'s 200 (both electronic), so the main value is unsure. The methods disagree on the spin of Cr(CO)3: the singlet is lower in r²SCAN-D4 and ωB97M(2). Every value is for the quintet. Its own record has more doubts.", "ωB97M-V": 125.5, "PBE0-D3(BJ)": 150.7, "r²SCAN-D4": 198.2, "ωB97M(2)": 256.7, "CCSD(T)": 188.3}, {"member": "Cr(CO)3", "note": "It's within the check. The methods disagree on the spin of Cr(CO)3: the singlet is lower in r²SCAN-D4 and ωB97M(2). Every value is for the quintet. The DFT code warned of Cr(CO)2 in CCSD(T) (reference not lowest), so that method's value is less sure.", "ωB97M-V": 114.6, "PBE0-D3(BJ)": 123.2, "r²SCAN-D4": 137.6, "ωB97M(2)": 144.4, "CCSD(T)": 124.7}], "agreement": {"margin": 4.0, "all methods": {"on_each_member's_sign": {"agree": 4, "disagree": 0}, "on_each_pair's_order": {"agree": 4, "disagree": 2}}, "PBE0-D3(BJ) against ωB97M-V": {"on_each_member's_sign": {"agree": 4, "disagree": 0}, "on_each_pair's_order": {"agree": 6, "disagree": 0}, "mean_difference": 19.8, "mean_absolute_difference_as_percent_of_the_mean_size": 14.3, "mean_absolute_difference_in_changes_between_members_as_percent_of_their_mean_size": 29.9}, "r²SCAN-D4 against ωB97M-V": {"on_each_member's_sign": {"agree": 4, "disagree": 0}, "on_each_pair's_order": {"agree": 4, "disagree": 2}, "mean_difference": 37.8, "mean_absolute_difference_as_percent_of_the_mean_size": 27.3, "mean_absolute_difference_in_changes_between_members_as_percent_of_their_mean_size": 91.2}, "ωB97M(2) against ωB97M-V": {"on_each_member's_sign": {"agree": 4, "disagree": 0}, "on_each_pair's_order": {"agree": 4, "disagree": 2}, "mean_difference": 51.8, "mean_absolute_difference_as_percent_of_the_mean_size": 37.4, "mean_absolute_difference_in_changes_between_members_as_percent_of_their_mean_size": 202.1}, "CCSD(T) against ωB97M-V": {"on_each_member's_sign": {"agree": 4, "disagree": 0}, "on_each_pair's_order": {"agree": 4, "disagree": 2}, "mean_difference": 24.9, "mean_absolute_difference_as_percent_of_the_mean_size": 18.0, "mean_absolute_difference_in_changes_between_members_as_percent_of_their_mean_size": 97.0}}}, {"quantity": "the length of the bond that breaks, in Å", "methods_and_checks": ["Relaxed in PBE0-D3(BJ), in the DFT code. On 33 measured gas-phase bond lengths, PBE0-D3(BJ) is off by a mean of 0.009 Å (0.5%), and passes the marks that were set beforehand."], "members": [{"member": "Cr(CO)6", "PBE0-D3(BJ)": 1.891}, {"member": "Cr(CO)5", "PBE0-D3(BJ)": 1.893}, {"member": "Cr(CO)4", "PBE0-D3(BJ)": 1.89}, {"member": "Cr(CO)3", "PBE0-D3(BJ)": 1.97}]}]}